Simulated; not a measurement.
{"formula": "FePdTe4", "space_group": "P2/m", "property": "band gap", "method": {"name": "HSE06, without phonons or spin–orbit coupling", "program": "dft", "known_error": "In our tests HSE06 left no gap in two magnets that are measured to have one of about 1 eV or more."}, "notes": ["The calculation keeps the crystal's symmetry, so it could miss a gap that needs orbitals or charges to order, or atoms to pair.", "The remaining notes are on the crystal's structure and ground state.", "r²SCAN+rVV10 can give a metal moments that are too large, or that the real one lacks, and can choose the wrong order."], "values": {"band_gap_eV": 0.0}, "structure": {"cell": {"a": 5.404, "b": 3.967, "c": 6.873, "beta": 90.29}, "sites": [["Fe", "1a", 0, 0, 0], ["Pd", "1f", 0, 0.5, 0.5], ["Te", "2m", 0.2569, 0, 0.3274], ["Te", "2n", 0.259, 0.5, 0.8405]], "relaxed_in": "r²SCAN+rVV10", "starting_structure": "a calculated one from the Alexandria database"}, "ground_state": {"method": "r²SCAN+rVV10", "program": "dft", "energy_above_hull_meV_per_atom": 42, "band_gap_eV": 0.0, "band_gap_with_spin_orbit_eV": 0.0, "magnetic_order": "antiferromagnetic"}, "run_times": {"this_property": ["HSE06 single point with band energies, 2 runs (12 atoms, 48 k-points, bands at 12 k-points, spin-polarised): 1.9 to 2.3 min each on 16 vCPUs (AMD EPYC).", "PBEsol+U single point, 2 runs (12 atoms, 12 k-points, spin-polarised): 11 to 17 s each on 4 vCPUs (AMD EPYC).", "PBEsol+U search for the lowest filling of the orbitals (12 atoms, 12 k-points, spin-polarised, light settings): 2.9 min on 4 vCPUs (AMD EPYC).", "Together these used 81 vCPU-minutes."]}}